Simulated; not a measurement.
{"fragment": "HCHO", "formula": "CH2O", "covered_by": "CO*, 10 in the cell, or 9.9 a nm²", "face": "Rh(111)", "about": "Part of a network of reactions for the thermal atomic layer deposition of Rh on itself. The slab was cut from the crystal at rev-vdW-DF2's lattice (a = 3.811 Å), and is 6.6 Å thick, with its lowest 50% of atoms held. In rev-vdW-DF2's tests of this slab with Cl, CO and an adatom, a finer k-mesh than the energies' moved an energy of adsorption by up to 0.01 eV (0.6%), a wider cell (where the site was the same) by 0.04 eV (2.1%), and more held layers by 0.06 eV (3.0%), where the percentages are of those energies' mean size. The clean slab has no moment in rev-vdW-DF2, but r²SCAN+rVV10 has a magnetic state that is 3 meV an atom lower, which isn't used.", "method": "Plane-wave PAW DFT in our DFT code. rev-vdW-DF2 made the structures and vibrations, from starts that learned potentials proposed, and r²SCAN+rVV10, optB88-vdW and RPBE are single points on those structures. optB88-vdW is close kin to rev-vdW-DF2, so their agreement shows little. RPBE has no dispersion, so it binds large fragments too weakly, to the slab and to each other. A star marks what is adsorbed. Energies are electronic, with no zero-point energy unless they say so. PET-MAD ran with D3 dispersion. The slab is Rh64, with its lowest 32 atoms held, in a cell of 1.01 nm² by 25 Å, with a dipole correction. Its k-mesh is 2×2 shifted for structures and 3×3 shifted for energies, which are extrapolated from a Gaussian smearing of 0.2 eV. Each energy had a search for lower electronic states. rev-vdW-DF2's also tested for a magnet, and the other methods have spin only where it found one. In a bond or a structure the slab's atoms are marked (s) and the layer's (l), and z is from the slab's highest atom under the layer alone. Atoms count as bonded within 1.22 times the sum of their covalent radii plus 0.1 Å, and hollows of different stacking aren't told apart. Wavenumbers are with the slab held still, so by the reduced mass the stretch of a bond to one of its atoms is too low, by up to about half where that atom is much the lighter. The layer is held still too, so the stretch of a heavy atom's bond to one of its light atoms can be several times too low. The layer's copies are spectators, and whatever the equation names is added to them. Every structure has that same count, which stay whole on the slab but are arranged anew, and its energy is taken against the layer alone, as its own search arranged it, which needn't be the lowest way. What is added can squeeze the spectators into the rest of a small cell, which can cost more than on a wide face at this coverage. Only a metal atom that is added, bare or in a complex, may bond to spectators, and not if one of its ligands is their like. Any other bond to one counts as another species, and so as another step. Whether such a layer would form, or last at a process's temperature, isn't tested here.", "the_layer_alone_in_rev-vdW-DF2": {"copies_by_their_bonds": {"C to 3 Rh": 6, "C to 2 Rh": 2, "C to 1 Rh": 2}}, "known_errors": ["Against 9 binding energies of H, O and small molecules on Ru, Rh and Ir, derived from measurements, the mean absolute error was 0.33 eV (29% of the mean size) in rev-vdW-DF2, 0.49 (43%) in r²SCAN+rVV10, 0.33 (29%) in optB88-vdW and 0.29 (25%) in RPBE. In rev-vdW-DF2, all of them were too strong. RPBE's error is mostly that of NH₃ and two alkanes, which it binds too weakly or not at all. In rev-vdW-DF2, 7 differences between them of over 0.2 eV (0.61 on average) were 25% off, and 100% had the right sign. So rev-vdW-DF2 missed our pass mark (0.2 eV and 25%, with differences under 50% off and 85% right in sign). Trends between faces are barely tested. No measured case had a halogen, a precursor or a large ligand, or was on Mo or a compound.", "That check is of clean faces. Among spectators only two values were checked, water's binding among O on Ru and CO's barrier to burning among O on Rh (with 0.44 of a layer, against the measured 0.5), and the mean absolute error was 0.18 eV (20% of the mean size) in rev-vdW-DF2, 0.33 (37%) in r²SCAN+rVV10, 0.18 (21%) in optB88-vdW and 0.27 (30%) in RPBE. These are too few for a pass.", "A lower arrangement may exist. A fragment that is no step's reactant has seldom had such a start.", "Of 161 random states and tops on covered faces, a search twice as long from another seed found one lower by over 0.1 eV for 29 (18%), by 1.12 eV at most, and only a higher one for 25. It found one for 1 of the 2 that had none.", "In 14 random cases with no spin in the narrower cells, VASP's r²SCAN+rVV10 gave the saddles' heights over their two ends within 0.008 eV of this program's on average (1.0% of their mean size), and 0.04 eV at worst."], "search": "The learned potential PET-MAD relaxed 72 starts, and then 32 changes to the lowest. Another learned potential relaxed the lowest again. DFT relaxed 4 of the proposed structures.", "reaction": "HCHO(g) → HCHO*", "its_energy_eV": {"covered": {"rev-vdW-DF2": -0.78, "r²SCAN+rVV10": -1.05, "optB88-vdW": -0.86, "RPBE": 0.26, "range": "1.31 eV, 178% of their mean size (0.27 eV without RPBE)", "signs": "differ, but only by RPBE's"}, "clean": {"rev-vdW-DF2": -1.13, "r²SCAN+rVV10": -1.4, "optB88-vdW": -1.11, "RPBE": -0.34}}, "rise_from_the_clean_face_eV": {"rev-vdW-DF2": 0.35, "r²SCAN+rVV10": 0.35, "optB88-vdW": 0.25, "RPBE": 0.6, "range": "0.35 eV, 90% of their mean size (0.10 eV without RPBE)", "signs": "agree"}, "in_rev-vdW-DF2": {"bonded": "O to 1 Rh", "bonded_on_the_clean_face": "C to 1 Rh; O to 2 Rh", "bonds_to_the_slab_Å": {"O4–Rh(s)": [2.12]}, "own_bonds_Å": {"C1–H2": 1.1, "C1–H3": 1.1, "C1–O4": 1.23}, "bader_charge_e": 0.1, "bader_charges_e": {"C1": 0.95, "H2": 0.12, "H3": 0.09, "O4": -1.06}, "work_function_eV": {"the_layer_alone": 7.07, "with_it": 6.32}, "wavenumbers_cm-1": "104 116 212 256 286 447 1106 1190 1439 1627 2913 3021", "to_the_nearest_spectators_Å": ["C1–O(l) 2.71", "C1–O(l) 2.72", "O4–C(l) 3.06"], "structure_Å": "C1 0.00 0.00 2.85; H2 0.00 0.33 3.90; H3 0.01 -1.08 2.62; O4 0.00 0.86 1.97; Rh(s) 0.01 0.73 -0.15; O(l) -2.55 -0.81 2.45; O(l) 2.57 -0.81 2.46; C(l) 0.00 3.85 1.33"}, "run_times": ["a search for a fragment's layers with the learned potential PET-MAD (104 atoms): 1,546 s on 16 vCPUs (AMD EPYC).", "anneals by molecular dynamics, and relaxations with a learned potential, and not DFT (84 atoms): 80 s on one shared H100.", "relaxations with a learned potential, and not DFT, 2 runs (84 to 88 atoms): 2 to 3 s each on one shared H100.", "rev-vdW-DF2 relaxation of a slab in our DFT code, 8 runs (84 to 88 atoms): 51 to 323 s each on 16 vCPUs (AMD EPYC, Intel Xeon).", "rev-vdW-DF2 single point on a slab in our DFT code, with a search for lower electronic states, 3 runs (84 to 88 atoms): 80 to 343 s each on 16 vCPUs (AMD EPYC, Intel Xeon).", "a search for a fragment's poses with the learned potential PET-MAD (68 atoms): 93 s on 16 vCPUs (AMD EPYC).", "a search for a fragment's poses among spectators with the learned potential PET-MAD (88 atoms): 291 s on 16 vCPUs (AMD EPYC).", "r²SCAN+rVV10 single point on a slab in our DFT code, with a search for lower electronic states, 2 runs (84 to 88 atoms): 171 to 240 s each on 16 vCPUs (AMD EPYC, Intel Xeon).", "optB88-vdW single point on a slab in our DFT code, with a search for lower electronic states, 2 runs (84 to 88 atoms): 48 to 121 s each on 16 vCPUs (AMD EPYC, Intel Xeon).", "RPBE single point on a slab in our DFT code, with a search for lower electronic states, 2 runs (84 to 88 atoms): 43 to 153 s each on 16 vCPUs (AMD EPYC, Intel Xeon).", "rev-vdW-DF2 force constants of an adsorbate by finite differences in our DFT code (88 atoms): 401 s on 16 vCPUs (AMD EPYC)."]}